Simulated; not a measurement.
{"formula": "Cu3PSe2S2", "space_group": "Pmn2_1", "property": "electronic permittivity and Born charges", "method": {"name": "HSE06 perturbation theory, with the ions held, on the structure from r²SCAN", "program": "dft", "known_error": "In our tests of HSE06 on 19 crystals without moments, the electronic permittivity was typically 2% from the measured one, and at worst 35% too low."}, "notes": ["The indices and the reflectance, at normal incidence, hold well below the gap and above the vibrations, and the polarisability is by Clausius and Mossotti's relation. A single permittivity is a mean over directions, and the single index and the reflectance follow from the mean electronic permittivity. The principal indices are listed lowest first, and the birefringence is their spread.", "Tensors have x along a and y in the plane of a and b, and a Born tensor is that of the atom at its site's listed position, with a row for each direction of the field. An element's sites are numbered in the structure's order.", "The structure's stability wasn't tested in HSE06.", "The remaining notes are on the crystal's structure and ground state.", "r²SCAN puts Cu's and Ag's filled d levels too high, so such a compound's gap is typically 0.6 to 1.1 eV too narrow, and can close."], "caution": "Some of these results are doubtful; see the notes after them.", "structure": {"cell": {"a": 7.371, "b": 6.509, "c": 6.238}, "sites": [["Cu", "2a", 0, 0.1721, 0], ["Cu", "4b", 0.2476, 0.3406, 0.4621], ["P", "2a", 0, 0.8188, 0.492], ["Se", "2a", 0, 0.1435, 0.6127], ["Se", "2a", 0, 0.8241, 0.1311], ["S", "4b", 0.2348, 0.6623, 0.6016]], "relaxed_in": "r²SCAN", "starting_structure": "a calculated one from the Materials Project"}, "values": {"electronic_permittivity": 7.97, "refractive_index": 2.82, "principal_refractive_indices": [2.748, 2.838, 2.882], "birefringence": 0.134, "reflectance_below_the_gap": 0.227, "electronic_polarisability_Å3_per_formula_unit": 25.0, "electronic_permittivity_tensor": [[7.55, 0, 0], [0, 8.06, 0], [0, 0, 8.31]], "born_charges_e": [{"site": "Cu1", "mean": 0.81, "tensor": [[0.79, 0, 0], [0, 0.65, -0.05], [0, 0.02, 0.99]]}, {"site": "Cu2", "mean": 0.72, "tensor": [[0.75, 0.2, 0.11], [0.04, 0.75, -0.12], [-0.01, -0.06, 0.65]]}, {"site": "P", "mean": 2.39, "tensor": [[2.56, 0, 0], [0, 2.14, 0.05], [0, 0, 2.48]]}, {"site": "Se1", "mean": -1.06, "tensor": [[-0.55, 0, 0], [0, -1.57, -0.36], [0, -0.21, -1.07]]}, {"site": "Se2", "mean": -0.97, "tensor": [[-0.63, 0, 0], [0, -0.84, -0.11], [0, -0.16, -1.45]]}, {"site": "S", "mean": -1.3, "tensor": [[-1.83, 0.45, -0.3], [0.42, -0.94, 0.16], [-0.24, 0.06, -1.13]]}]}, "ground_state": {"method": "r²SCAN", "program": "dft", "energy_above_hull_meV_per_atom": 19, "magnetic_order": "none"}, "notes_on_the_results": {"notes": ["Those differ slightly, which adds to the error of any difference between the runs, and can by itself fail a check.", "The field's first k-mesh was too coarse, so HSE06's response is from a finer one.", "Where the gap without exact exchange is narrow or closed, as it is here, HSE06's electronic permittivity can be far off."]}, "run_times": {"this_property": ["HSE06 single point (16 atoms, 36 k-points): 40 s on 16 vCPUs (AMD EPYC).", "HSE06 DFPT permittivity and Born charges with their ground state (16 atoms, 36 k-points): 26 min on 32 vCPUs (AMD EPYC).", "r²SCAN DFPT permittivity and Born charges with their ground state (16 atoms, 36 k-points): 2.0 min on 16 vCPUs (AMD EPYC).", "r²SCAN DFPT permittivity and Born charges with their ground state (16 atoms, 96 k-points, 504-point k-mesh for the density and further k-points of its own for the field's response): 3.9 min on 16 vCPUs (AMD EPYC).", "HSE06 DFPT permittivity and Born charges with their ground state (16 atoms, 108 k-points, further k-points of its own for the field's response): 7.5 min on 32 vCPUs (AMD EPYC).", "Together these used 20 vCPU-hours."]}}